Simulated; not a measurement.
{"conductor": "CuAl2 (θ phase)", "boundary": "(211) twin boundary", "disorientation_deg": 68, "guest": "Ag in place of Al", "series": ["The resistance that guests add to the (211) twin boundary of CuAl2 (θ phase)", "The resistance that Ag adds to conductors' grain boundaries"], "method": "Landauer transmission at zero bias between two semi-infinite perfect crystals, from plane-wave PAW DFT in our DFT code, in r²SCAN, PBEsol and LAK (the meta-GGA of Lebeda, Aschebrock and Kümmel), all on one structure. The junction's potential comes from a slab of 120 atoms, with about 15 Å or more of each crystal, k-points that span 38 Å or more, a Gaussian smearing of 0.1 eV and no search for lower electronic states. Each crystal's potential comes from a bulk run of its own. The plane waves fade out smoothly around 450 eV in r²SCAN, 360 eV in PBEsol and 570 eV in LAK. The conductance per area, G, is averaged over the electrons' energies at 300 K, with the atoms at rest, and is summed over 1,136 inequivalent k-points in r²SCAN, which the program refined. With G₁ and G₂ the perfect crystals' ballistic conductances, the specific resistance is 1/G − (1/G₁ + 1/G₂)/2, a formula that takes the arriving electrons' directions to be randomised. 1 fΩ m² is 10⁻¹⁵ Ω m². Those sizes and methods are of the cell with 2.71 guests per nm². The clean boundary has the same cutoffs, in its own repeat.", "structure_found_by": "The clean boundary is flat, ordered and at 0 K. 873 trials on interatomic potentials, ranked by the learned potential PET-MAD, proposed its forms, at the crystal's own composition. r²SCAN relaxed the best in a periodic bicrystal, whose boundaries are about 14 Å apart, and this is the lowest that ended soundly, or the simplest that ties with it. It was then set between two perfect crystals at r²SCAN's lattice, which were held at the offset of that bicrystal's grains, and r²SCAN relaxed the 19 Å between them again, in a slab with about 7 Å or more of each. At 1.36 guests per nm², a learned potential proposed the guest's sites, r²SCAN relaxed 9 of them, and the lowest sound one was taken. Each denser cell starts from that site in a smaller repeat, with no new search, so it needn't be the lowest form at its coverage, and whether it would form wasn't calculated. Every cell was relaxed as a bicrystal with guests at one of its two boundaries, whose grains could part and slide, and then between perfect crystals as the clean one was. The guests are an ordered array, and not a random one. The dilute guest had no moment over 0.1 μB, so no cell has spin.", "tests": "On 15 ordered grain boundaries in 11 conductors, 25 Å of each crystal in the slab changed the resistance by at most 0.5%. Relaxing a region about 10 Å thicker around each of those boundaries changed its resistance by at most 2%. As a second code, SIESTA with TBtrans repeated 200 of our smaller ordered boundaries in PBEsol, on the same structures and by the same formula. Of those, 95 had a guest, and 183 were drawn at random. It gave no result on 2 more. Our DFT code's whole resistance differed from SIESTA's by a median 1.3%, and by at most 20%. In seven null tests, in which the guest was the host's own atom in a shaken supercell, the resistance came within 1.5% of the clean boundary's, and our margin for a real change is twice that. Without the refined run, what the guests add in the main method moved by a median 0.2% of the clean boundary's resistance, and by at most 3%, in 51 cells of 19 cases. A null test at copper's coherent twin was then 3.6% off, so without that run the margin is 7% at a boundary that reflects under a tenth.", "lab_check": "We found no usable measurement of what a known amount of an impurity adds to a boundary's resistance. On elemental metals' clean boundaries this method missed its lab check, as in earlier studies, since real polycrystals resisted up to several times as much.", "doubts": ["Some of these results are doubtful; see the notes after them."], "the_dilute_site": {"about": "In r²SCAN, PBEsol and RPBE, on r²SCAN's structures, scaled to each method's lattice, at a fixed length and at 0 K. A negative energy favours the boundary over the guest's lowest such site in the bulk. In 20 tests, twice the area moved such an energy by about 0.04 eV on average (3 to 6% of the mean size), and by 0.2 eV at most. The lab check above isn't of these energies.", "sort": "in place of Al", "distance_from_the_boundary's_plane_A": 0.72, "segregation_energy_eV": {"r²SCAN": -0.38, "PBEsol": -0.36, "RPBE": -0.34}}, "by_coverage": [{"guests_per_nm2": 1.36, "guests'_spacing_along_their_rows_and_between_those_A": [8.4, 8.8], "doubts": ["Some of these results are doubtful; see the notes after them."], "results": {"r²SCAN": {"specific_resistance_fOhm_m2": 1.03, "conductance_per_fOhm_m2": 0.4798, "perfect_crystal's_ballistic_conductance_per_fOhm_m2": 0.951, "percent_of_channels_reflected": 49.6, "program's_estimate_of_the_k_sum's_error_in_the_conductance_percent": 0.8}, "PBEsol": {"specific_resistance_fOhm_m2": 0.991, "conductance_per_fOhm_m2": 0.4989, "perfect_crystal's_ballistic_conductance_per_fOhm_m2": 0.987, "percent_of_channels_reflected": 49.4, "program's_estimate_of_the_k_sum's_error_in_the_conductance_percent": 0.8}, "LAK": {"specific_resistance_fOhm_m2": 1.07, "conductance_per_fOhm_m2": 0.4678, "perfect_crystal's_ballistic_conductance_per_fOhm_m2": 0.932, "percent_of_channels_reflected": 49.8, "program's_estimate_of_the_k_sum's_error_in_the_conductance_percent": 0.8}}, "clean_boundary's_specific_resistance_fOhm_m2": {"r²SCAN": 0.914, "PBEsol": 0.867, "LAK": 0.948}, "added_resistance_fOhm_m2": {"r²SCAN": 0.119, "PBEsol": 0.124, "LAK": 0.117}, "added_as_percent_of_the_clean": {"r²SCAN": 13, "PBEsol": 14, "LAK": 12}, "agreement": "All 3 methods with a value have it raise the resistance, by 12% to 14%.", "in_r²SCAN": {"guest's_neighbours_within_1.25_times_its_shortest_bonds_A": {"Al": [2.58, 2.69, 2.69, 2.83, 2.97, 3.0, 3.1, 3.14], "Cu": [2.61, 2.72, 2.86, 2.88]}, "widening_over_the_clean_boundary_A": 0.03, "grains'_slide_from_the_start_A": 0.07, "largest_change_in_a_distance_under_3.5_A_from_the_start_A": 0.05, "guest's_Bader_charge_e": -1.06}, "notes_on_the_results": {"doubts": ["In r²SCAN and PBEsol and LAK this cell or the clean one lacks the second, refined self-consistent run, so their difference is less sure."]}}, {"guests_per_nm2": 2.71, "guests'_spacing_along_their_rows_and_between_those_A": [4.9, 7.6], "doubts": ["Some of these results are doubtful; see the notes after them."], "results": {"r²SCAN": {"specific_resistance_fOhm_m2": 1.19, "conductance_per_fOhm_m2": 0.446, "perfect_crystal's_ballistic_conductance_per_fOhm_m2": 0.951, "percent_of_channels_reflected": 53.1, "program's_estimate_of_the_k_sum's_error_in_the_conductance_percent": 0.7}, "PBEsol": {"specific_resistance_fOhm_m2": 1.15, "conductance_per_fOhm_m2": 0.4625, "perfect_crystal's_ballistic_conductance_per_fOhm_m2": 0.987, "percent_of_channels_reflected": 53.2, "program's_estimate_of_the_k_sum's_error_in_the_conductance_percent": 0.7}, "LAK": {"specific_resistance_fOhm_m2": 1.22, "conductance_per_fOhm_m2": 0.4363, "perfect_crystal's_ballistic_conductance_per_fOhm_m2": 0.933, "percent_of_channels_reflected": 53.2, "program's_estimate_of_the_k_sum's_error_in_the_conductance_percent": 0.7}}, "clean_boundary's_specific_resistance_fOhm_m2": {"r²SCAN": 0.914, "PBEsol": 0.867, "LAK": 0.948}, "added_resistance_fOhm_m2": {"r²SCAN": 0.277, "PBEsol": 0.283, "LAK": 0.272}, "added_as_percent_of_the_clean": {"r²SCAN": 30, "PBEsol": 33, "LAK": 29}, "agreement": "All 3 methods with a value have it raise the resistance, by 29% to 33%.", "in_r²SCAN": {"guest's_neighbours_within_1.25_times_its_shortest_bonds_A": {"Al": [2.57, 2.71, 2.71, 2.79, 2.98, 3.01, 3.08, 3.09], "Cu": [2.62, 2.73, 2.84, 2.91]}, "widening_over_the_clean_boundary_A": 0.06, "grains'_slide_from_the_start_A": 0.19, "largest_change_in_a_distance_under_3.5_A_from_the_start_A": 0.11, "guest's_Bader_charge_e": -1.06}, "notes_on_the_results": {"doubts": ["In r²SCAN and PBEsol and LAK this cell or the clean one lacks the second, refined self-consistent run, so their difference is less sure."]}}], "the_boundary": {"about": "In r²SCAN, for the clean boundary in the periodic bicrystal. A bond joins unlike atoms within 3.2 Å. An atom is disturbed if its neighbours lie, as a root mean square, over a tenth of the shortest bond from their places in either grain.", "lattice_constants_A": [6.001, 6.001, 4.8], "energy_J_m2": 0.283, "excess_volume_A3_per_A2": 0.0, "repeat's_area_A2": 36.9, "the_boundary's_plane_is": "no mirror or glide plane", "disturbed_atoms_per_nm2": 35.2, "net_bonds_missing_per_nm2": 2.7, "shortest_distances_A": {"bicrystal": {"Al–Al": 2.63, "Al–Cu": 2.45, "Cu–Cu": 2.38}, "bulk": {"Al–Al": 2.7, "Al–Cu": 2.56, "Cu–Cu": 2.4}}}, "structure_at_2.71_guests_per_nm2": {"guest's_place_among_the_atoms_between_counted_from_0": 22, "repeat_in_the_plane_A": [[7.6847, 0.0, 0.0], [0.8445, 4.8015, 0.0]], "lower_crystal": {"fills_the_heights_below_A": 4.834, "vectors_A": [[0.8445, 4.8015, 0.0], [-7.6847, 0.0, 0.0], [-3.8423, -1.8753, 2.3425]], "atoms_A": [["Cu", 8.49, 4.687, 6.591], ["Cu", 6.991, 6.15, 7.762], ["Al", 12.329, 5.287, 8.296], ["Al", 6.994, 3.674, 8.4], ["Al", 9.985, 3.143, 7.975], ["Al", 9.337, 5.818, 8.721]]}, "atoms_between_A": [["Cu", 2.314, 3.23, 5.416], ["Al", 5.312, 0.227, 5.63], ["Al", 7.655, 2.358, 5.947], ["Al", 2.317, 0.754, 6.066], ["Al", 4.663, 2.894, 6.375], ["Cu", 8.502, 4.685, 6.597], ["Cu", 6.157, 1.352, 7.763], ["Al", 2.318, 3.142, 7.974], ["Al", 3.812, 0.483, 8.306], ["Al", 6.99, 3.678, 8.382], ["Al", 0.826, 1.01, 8.719], ["Cu", 4.65, 2.814, 8.922], ["Cu", 3.174, 4.257, 10.128], ["Al", 6.142, 1.296, 10.306], ["Al", 0.825, 3.389, 10.6], ["Al", 3.198, 1.775, 10.791], ["Al", 5.502, 3.97, 11.073], ["Cu", 0.78, 0.899, 11.24], ["Cu", 6.99, 2.464, 12.356], ["Al", 3.209, 4.173, 12.677], ["Al", 4.76, 1.672, 13.147], ["Al", 8.037, 4.715, 13.18], ["Ag", 1.777, 1.995, 13.406], ["Cu", 5.539, 4.032, 13.681], ["Cu", 7.036, 2.465, 14.816], ["Al", 3.273, 0.628, 15.207], ["Al", 1.65, 3.369, 15.578], ["Al", 6.129, 0.148, 15.672], ["Al", 4.774, 2.807, 15.872], ["Cu", 0.87, 1.005, 15.983], ["Cu", 3.222, 4.315, 17.218], ["Al", 7.085, 2.528, 17.408], ["Al", 4.694, 0.395, 17.859], ["Al", 2.392, 1.983, 17.885], ["Al", 0.905, 4.677, 18.184], ["Cu", 4.755, 2.865, 18.414], ["Cu", 6.268, 1.405, 19.574], ["Al", 3.261, 4.403, 19.784], ["Al", 0.922, 2.256, 20.114], ["Al", 6.251, 3.871, 20.236], ["Al", 3.914, 1.728, 20.537], ["Cu", 0.919, 4.731, 20.738], ["Cu", 2.421, 3.266, 21.913], ["Al", 6.269, 1.472, 22.132], ["Al", 4.763, 4.133, 22.467], ["Al", 1.581, 0.936, 22.56], ["Al", 7.764, 3.602, 22.879], ["Cu", 3.924, 1.807, 23.098]], "upper_crystal": {"fills_the_heights_above_A": 23.679, "vectors_A": [[-0.8445, -4.8015, 0.0], [7.6847, 0.0, 0.0], [3.8423, 1.8753, 2.3425]], "atoms_A": [["Cu", 0.08, -0.074, 20.751], ["Cu", 1.579, -1.537, 21.922], ["Al", -3.759, -0.674, 22.455], ["Al", 1.576, 0.938, 22.56], ["Al", -1.416, 1.47, 22.135], ["Al", -0.768, -1.206, 22.881]]}}, "notes_on_the_results": {"doubts": ["Its disturbed atoms lie in separate layers, or spread over more than 9 Å, so it may include a fault beside the named boundary, and its values are those of the whole."]}, "run_times": ["r²SCAN relaxation between two leads, in our DFT code (84 atoms): 11 s on one H200.", "r²SCAN relaxation of a bicrystal and its third vector, in our DFT code, 2 runs (144 atoms): 100 to 108 s each on 32 vCPUs (AMD EPYC, AMD EPYC 9755).", "r²SCAN relaxation between two leads, in our DFT code, 2 runs (84 to 168 atoms): 107 to 138 s each on 32 vCPUs (AMD EPYC, Intel Xeon).", "r²SCAN transmission in our DFT code, 3 runs (120 to 240 atoms): 1,083 to 2,966 s each on 32 vCPUs (AMD EPYC, Intel Xeon).", "PBEsol transmission in our DFT code, 3 runs (120 to 240 atoms): 916 to 2,397 s each on 32 vCPUs (AMD EPYC, Intel Xeon).", "LAK transmission in our DFT code, 3 runs (120 to 240 atoms): 1,355 to 8,201 s each on 32 vCPUs (AMD EPYC, Intel Xeon).", "r²SCAN relaxation of a bicrystal and its third vector, in our DFT code, 2 runs (72 atoms): 87 to 252 s each on 16 vCPUs (Intel Xeon)."]}